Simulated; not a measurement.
{"formula": "Dy3NS3", "space_group": "Pnma", "property": "effective masses", "method": {"name": "r²SCAN without spin–orbit coupling or phonons, as the bare bands' conductivity masses, averaged over each edge's carriers at 300 K", "program": "Our DFT code and BoltzTraP2 26.3.1", "known_error": "We have no test with 4f electrons in the core, and in our tests against HSE06 with spin–orbit coupling, r²SCAN's mean masses were 8% off for the electrons of 12 semiconductors and 13% off for the holes of nine, which were mostly too light."}, "notes": ["A carrier's mass is the harmonic mean over directions.", "The distance to the next band is the least at one k-point, among the states within 0.1 eV of the edge.", "Real 4f levels, which are left out, can lie within the gap, and then take the place of a band edge.", "The remaining notes are on the crystal's structure and ground state.", "Dy is calculated as trivalent, with its 4f electrons held in the core, so their moment and levels are left out. Its PAW file is pslibrary's, regenerated with an added f projector that was set by agreement with VASP.", "The gap in r²SCAN is typically 20 to 30% too narrow, by our tests."], "caution": "The crystal's structure or ground state is in some doubt; see the notes after the results.", "values": {"electron_mass_mₑ": 0.52, "electron_masses_by_direction_mₑ": {"along b": 0.26, "along c": 0.9, "along a": 1.2}, "electron_density_of_states_mass_mₑ": 0.63, "effective_density_of_conduction_states_at_300_K_per_cm3": 1.3e+19, "conduction_bottom_at": "Γ", "distance_to_the_next_conduction_band_eV": 0.28, "hole_mass_mₑ": 1.4, "hole_masses_by_direction_mₑ": {"along c": 0.82, "along a": 2.2, "along b": 2.2}, "hole_density_of_states_mass_mₑ": 1.8, "effective_density_of_valence_states_at_300_K_per_cm3": 6.3e+19, "valence_top_at": "Γ", "distance_to_the_next_valence_band_eV": 0.0}, "structure": {"cell": {"a": 11.92, "b": 3.814, "c": 12.867}, "sites": [["Dy", "4c", 0.0486, 0.25, 0.1425], ["Dy", "4c", 0.065, 0.25, 0.6323], ["Dy", "4c", 0.2104, 0.25, 0.8591], ["N", "4c", 0.0335, 0.25, 0.7982], ["S", "4c", 0.0942, 0.25, 0.4015], ["S", "4c", 0.2764, 0.25, 0.1915], ["S", "4c", 0.3674, 0.25, 0.4902]], "relaxed_in": "r²SCAN", "starting_structure": "a calculated one from the Materials Project"}, "ground_state": {"method": "r²SCAN", "program": "our DFT code", "energy_above_hull_meV_per_atom": 6, "magnetic_order_without_4f_moments": "none"}, "notes_on_the_results": {"notes": ["The remaining notes are on the crystal's structure and ground state.", "Learned potentials relaxed some other structures of this formula and put them higher, and DFT didn't calculate them, so one may still be lower."]}, "run_times": {"this_property": ["Our DFT code, r²SCAN single point with band energies, 6 runs (28 atoms, 20 k-points): from 26 s (bands at 163 k-points) to 53 s (bands at 320 k-points) on 16 vCPUs (AMD EPYC), summing to 3.9 min.", "BoltzTraP2, band interpolation and Boltzmann transport (28 atoms, 10 bands, 508 irreducible k-points): 15 s on 4 vCPUs (AMD EPYC).", "Together these used 64 vCPU-minutes."]}}